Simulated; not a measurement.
{"formula": "LiAg", "space_group": "Pm-3m", "property": "Bader charges", "method": {"name": "r²SCAN, with Bader's analysis of the density", "program": "our DFT code", "known_error": "In our tests on over 100 crystals, our DFT code's and VASP's mean charges of an element differed by 0.01 e in the median, and by about 0.3 e at most, in perchlorates, where our DFT code's match a calculation with all the electrons."}, "notes": ["A Bader charge is not an oxidation state: in a salt it's usually smaller, and in an alloy it also counts how the atoms share the space.", "Our own script averages the atoms' charges, and gives any maximum of the density on a bond between two like atoms of a non-metal or metalloid to those atoms.", "Electrons between the atoms, as in an electride, count as an atom's unless the density has a maximum there.", "The remaining notes are on the crystal's structure and ground state.", "A real form can lie above another if it is made at high pressure or temperature. DFT can also misrank two forms, as r²SCAN puts rutile above anatase, and hcp Co above bcc."], "values": {"mean_charges_e": {"Li": 0.85, "Ag": -0.85}, "mean_basin_volumes_Å3": {"Li": 3.4, "Ag": 27.6}}, "structure": {"cell": {"a": 3.143}, "sites": [["Li", "1a", 0, 0, 0], ["Ag", "1b", 0.5, 0.5, 0.5]], "relaxed_in": "r²SCAN", "starting_structure": "a measured one from the Crystallography Open Database"}, "ground_state": {"method": "r²SCAN", "program": "our DFT code", "energy_above_hull_meV_per_atom": 11, "magnetic_order": "none"}, "notes_on_the_results": {"notes": ["The remaining notes are on the crystal's structure and ground state.", "The crystal lies 11 meV per atom above another structure of this formula, one from Alexandria in space group I4_1/amd."]}, "run_times": {"this_property": ["Our DFT code, r²SCAN single point with Bader charges (2 atoms, 6,912 k-points): 3 s on 4 vCPUs (Intel Xeon)."]}}